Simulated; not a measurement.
{"formula": "Ca2MnAl2Si3O12(OH)", "space_group": "P2_1/m", "property": "surface energy and band edges", "of": {"face": "(0 0 1)", "terminations": ["Ca (out of CaO), with 2 O at 0.65 Å, 2 O (out of O2H) at 0.86 Å, SiO at 1.01 Å, Si at 1.42 Å, Mn at 1.89 Å, O at 2.22 Å, CaO at 2.56 Å, O at 2.71 Å, O at 3.06 Å, Si at 3.50 Å, 2 O at 3.63 Å, 2 Al at 3.92 Å, 2 O at 4.21 Å, Si at 4.33 Å, O at 4.78 Å, O at 5.13 Å, CaO at 5.27 Å, O at 5.62 Å, Mn at 5.95 Å, Si at 6.42 Å, SiO at 6.83 Å, O2H at 6.96 Å, 2 O at 7.19 Å, O at 7.65 Å, CaO at 7.86 Å and 2 Al at 8.49 Å beneath it as cut", "H (out of O2H), with O at 0.72 Å, O (out of CaO) at 0.95 Å and 2 Al at 1.55 Å beneath it as cut"]}, "method": {"name": "r²SCAN+U (U = 1.7 eV on Mn) on a slab, with HSE06 for the band edges that are marked so", "program": "dft", "known_error": "Magnets with a gap are untested, and on ten faces of other crystals ionisation energies were on average 0.8 eV too low in r²SCAN and 0.4 eV off in HSE06, and up to 1.7 and 1.1 too low. No slab in those tests had a U."}, "notes": ["The slab was started in the crystal's magnetic order, and no other was tried at the face.", "The band edges are the crystal's own, and leave out the face's states in the gap, which either side may hold.", "The moments are sizes, for each element's outermost atoms, however deep those lie. Each is within a sphere whose radius is about 0.4 of its atom's shortest bond, so a change in that bond at the face changes the value by that alone.", "The cut isn't flat, but goes round some atoms.", "The slab's two sides differ, so its energy and stress are their means, and any pair of numbers is in the order of the terminations.", "In the slab's middle, the orbitals that have a U started from the crystal's own filling. Near its faces they went on from a thinner slab's, which had started from that too. The free atoms were slightly shaken. The outer ions' other fillings weren't searched, and one may lie lower.", "The slab is bare and stoichiometric. A learned potential (PET-OMat) chose its cut and starting positions, from which r²SCAN+U relaxed it, with its middle held. A reconstruction may have been missed.", "The remaining notes are on the crystal's structure and ground state.", "In our tests on oxides, the gap in r²SCAN with a U missed measured ones by 0.5 eV on average, and was about as often too wide as too narrow.", "r²SCAN+U can choose the wrong magnetic order, or give one to a crystal that really has none."], "caution": "Some of these results are doubtful; see the notes after them.", "values": {"mean_surface_energy_J_per_m2": 1.38, "ionisation_energy_eV": [5.85, 6.24], "electron_affinity_eV": [3.87, 4.26], "ionisation_energy_hse06_eV": [6.71, 7.09], "electron_affinity_hse06_eV": [3.25, 3.62], "filled_surface_states_above_valence_top_eV": 0.2, "mean_tensile_surface_stress_averaged_over_directions_N_per_m": 0.1, "outer_atoms_move_out_from_slab_middle_A": [{"Ca": -0.16}, {"H": 0.27}], "moment_within_spheres_of_topmost_atoms_μB": [{"Mn": 3.29}, {"Mn": 3.28}], "their_moment_within_spheres_in_the_crystal_μB": [{"Mn": 3.31}, {"Mn": 3.31}]}, "structure": {"cell": {"a": 8.834, "b": 5.698, "c": 10.131, "beta": 115.55}, "sites": [["Ca", "2e", 0.2473, 0.25, 0.3482], ["Ca", "2e", 0.4034, 0.25, 0.0713], ["Mn", "2e", 0.2959, 0.25, 0.7219], ["Al", "2a", 0, 0, 0], ["Al", "2c", 0, 0, 0.5], ["H", "2e", 0.0605, 0.25, 0.83], ["Si", "2e", 0.6602, 0.25, 0.4547], ["Si", "2e", 0.6833, 0.25, 0.7734], ["Si", "2e", 0.8138, 0.25, 0.1806], ["O", "2e", 0.0604, 0.25, 0.6322], ["O", "2e", 0.0891, 0.25, 0.934], ["O", "2e", 0.4882, 0.25, 0.3139], ["O", "2e", 0.5295, 0.25, 0.8178], ["O", "2e", 0.6104, 0.25, 0.5941], ["O", "2e", 0.9312, 0.25, 0.0915], ["O", "2e", 0.9554, 0.25, 0.3554], ["O", "4f", 0.2025, 0.5177, 0.1652], ["O", "4f", 0.2295, 0.5102, 0.5316], ["O", "4f", 0.3079, 0.5218, 0.8575]], "relaxed_in": "r²SCAN+U (U = 1.7 eV on Mn)", "starting_structure": "a calculated one from the Materials Project", "slab": {"atoms": 264, "thickness_A": 27.4, "surface_cell": {"a": 8.83, "b": 11.4, "gamma": 90.0}}}, "ground_state": {"method": "r²SCAN+U", "program": "dft", "energy_above_hull_meV_per_atom": 0, "magnetic_order": "antiferromagnetic"}, "notes_on_the_results": {"notes": ["In HSE06 the crystal and the slab may have their open shells in different states, so its band edges are less sure.", "The cut breaks 11.9 Ca–O (2.49 to 2.88 Å), 4.0 Al–O (1.85 Å) and 2.0 Si–O (1.64 Å) bonds per nm², besides 2.0 H···O (2.00 Å) hydrogen bonds, for the two new faces together.", "Another cut of this face gives 1.14 J/m²."]}, "run_times": {"this_property": ["The learned potential PET-OMat, first guess at the structure, which DFT may not use (88 atoms): 20 s on 4 vCPUs (Intel Xeon).", "The learned potential PET-OMat, screening and relaxations of candidate slabs, 6 runs: from 14 s (at most 96 atoms) to 24 min (at most 200 atoms, 4 faces) on 16 vCPUs, summing to 56 min.", "r²SCAN+U relaxation in a fixed cell, 13 runs (spin-polarised): from 2.0 min (88 atoms, 16 k-points, 7 steps) to 16 min (264 atoms, 6 k-points, cell with vacuum, 8 steps) on 16 vCPUs, summing to 95 min.", "r²SCAN+U relaxation in a fixed cell (176 atoms, 16 k-points, spin-polarised, cell with vacuum, 5 steps): 12 min on 32 vCPUs (Intel Xeon).", "r²SCAN+U single point, 19 runs (spin-polarised): from 29 s (88 atoms, 18 k-points) to 21 min (264 atoms, 9 k-points, cell with vacuum) on 16 vCPUs, summing to 1.7 h.", "r²SCAN+U single point with band energies, 5 runs (spin-polarised): from 24 s (88 atoms, 8 k-points, bands at 1 k-point) to 33 min (264 atoms, 9 k-points, bands at 14 k-points, cell with vacuum) on 16 vCPUs (AMD EPYC), summing to 81 min.", "HSE06 single point with band energies (88 atoms, 6 k-points, bands at 3 k-points, spin-polarised): 2.3 min on 32 vCPUs (Intel Xeon).", "HSE06 single point, 4 runs (176 atoms, 4 k-points, spin-polarised, cell with vacuum): 2.8 to 7.6 h each on 32 vCPUs, summing to 22 h.", "Together these used 799 vCPU-hours.", "These runs were for 5 cuts of its faces together."]}}